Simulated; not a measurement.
{"formula": "AgAlTe2", "space_group": "Pmn2_1", "property": "phonon spectrum", "method": {"name": "harmonic phonons by finite displacements in r²SCAN+rVV10", "program": "The DFT code for the forces and phonopy 4.13 for the dynamical matrices, with our own scripts for the force constants, their interpolation and the sums", "known_error": "In our tests of r²SCAN on insulators without moments, the highest optical frequency at Γ, without any longitudinal shift, was typically 1.3% from the measured one (91 crystals) and the entropy at 298 K 1.2% (62), with nine in ten within about 6 and 4%, but one soft polar mode was 30% too low. Those tests had phonopy's usual interpolation, and not this one, which hasn't been tested against measurement. It's least sure for the softest sound waves, which it can make too stiff or too soft, and so for the displacements, above all in layers, chains or molecules."}, "notes": ["The force constants are from frozen waves at 8 distinct wavevectors, on a superlattice that is at least 8 Å across.", "The LO–TO splitting is from Born charges and ε∞ found by perturbation theory with r²SCAN.", "The optical frequencies at Γ are without the shift of the longitudinal modes.", "On a superlattice under 10 Å across the displacements may be off by 5% or more, since it has few of the long waves on which they rest.", "The sums over the modes are given whether or not the crystal survives to each temperature, and leave out anharmonicity and thermal expansion.", "An instability between the calculated wavevectors could be missed, as could a weak one to a uniform strain.", "The Debye temperature is that of a Debye spectrum with the same mean frequency, and can lie far from the usual one, which rests on the sound waves.", "Wavevectors q are in the reciprocal axes of the conventional cell.", "The values leave out spin–orbit coupling.", "The remaining notes are on the crystal's structure and ground state.", "r²SCAN+rVV10 puts Cu's and Ag's filled d levels too high, so such a compound's gap is typically 0.6 to 1.1 eV too narrow, and can close."], "values": {"has_imaginary_modes": false, "highest_frequency_cm-1": 373, "optical_frequencies_at_gamma_cm-1": [18, 35, 35, 54, 65, 66, 91, 107, 117, 123, 129, 142, 142, 145, 147, 219, 240, 265, 306, 357, 364], "highest_longitudinal_frequency_at_gamma_cm-1": 373, "frequencies_at_zone_boundary_cm-1": {"q = (0, 1/2, 0)": [16, 21, 30, 31, 33, 53, 62, 64, 65, 72, 113, 115, 120, 133, 139, 142, 144, 147, 219, 240, 265, 304, 364, 372], "q = (0, 0, 1/2)": [21, 21, 30, 30, 44, 44, 51, 51, 84, 84, 105, 105, 133, 133, 141, 141, 144, 144, 230, 230, 292, 292, 371, 371], "q = (0, 1/2, 1/2)": [21, 21, 36, 36, 46, 46, 51, 51, 88, 88, 104, 104, 132, 132, 141, 141, 144, 144, 230, 230, 291, 291, 368, 368], "q = (1/2, 0, 1/2)": [21, 21, 29, 29, 57, 57, 71, 71, 105, 105, 115, 115, 132, 132, 143, 143, 152, 152, 245, 245, 279, 279, 351, 351], "q = (1/2, 0, 0)": [24, 24, 30, 30, 52, 52, 78, 78, 102, 102, 112, 112, 134, 134, 141, 141, 152, 152, 238, 238, 282, 282, 358, 358], "q = (1/2, 1/2, 0)": [26, 26, 35, 35, 57, 57, 79, 79, 103, 103, 108, 108, 133, 133, 142, 142, 152, 152, 238, 238, 279, 279, 357, 357], "q = (1/2, 1/2, 1/2)": [28, 28, 37, 37, 62, 62, 73, 73, 95, 95, 119, 119, 133, 133, 144, 144, 151, 151, 245, 245, 272, 272, 353, 353]}, "dispersion_cm-1": {"(ζ, 0, 0)": {"ζ = 0": [0, 0, 0, 18, 35, 35, 53, 65, 66, 91, 107, 117, 123, 129, 142, 145, 145, 147, 219, 265, 268, 306, 357, 364], "ζ = 1/8*": [13, 18, 23, 26, 35, 47, 50, 65, 74, 94, 108, 118, 121, 129, 142, 143, 146, 149, 223, 259, 273, 301, 356, 363], "ζ = 1/4*": [22, 26, 29, 32, 44, 46, 64, 71, 86, 102, 110, 116, 120, 131, 140, 143, 148, 152, 231, 250, 278, 291, 355, 361], "ζ = 3/8*": [24, 25, 30, 33, 47, 54, 67, 87, 90, 108, 111, 112, 127, 136, 138, 144, 149, 153, 236, 242, 281, 283, 356, 359], "ζ = 1/2": [24, 24, 30, 30, 52, 52, 78, 78, 102, 102, 112, 112, 134, 134, 141, 141, 152, 152, 238, 238, 282, 282, 358, 358]}, "(0, ζ, 0)": {"ζ = 0": [0, 0, 0, 18, 35, 35, 54, 65, 66, 93, 107, 117, 123, 130, 142, 142, 145, 147, 219, 240, 265, 308, 364, 373], "ζ = 1/8*": [6, 10, 17, 18, 34, 36, 54, 65, 66, 90, 108, 117, 123, 131, 141, 142, 145, 147, 219, 240, 265, 308, 364, 373], "ζ = 1/4*": [12, 19, 19, 32, 33, 39, 53, 65, 68, 83, 111, 115, 122, 132, 140, 142, 145, 147, 219, 240, 265, 306, 364, 372], "ζ = 3/8*": [15, 20, 26, 31, 35, 49, 54, 65, 69, 75, 113, 115, 121, 133, 140, 142, 144, 147, 219, 240, 265, 305, 364, 372], "ζ = 1/2": [16, 21, 30, 31, 33, 53, 62, 64, 65, 72, 113, 115, 120, 133, 139, 142, 144, 147, 219, 240, 265, 304, 364, 372]}, "(0, 0, ζ)": {"ζ = 0": [0, 0, 0, 18, 35, 35, 53, 65, 66, 91, 107, 117, 123, 129, 142, 145, 145, 147, 219, 240, 281, 306, 357, 367], "ζ = 1/8*": [11, 12, 18, 21, 35, 36, 51, 63, 64, 93, 108, 119, 120, 130, 142, 145, 145, 146, 220, 240, 282, 304, 358, 367], "ζ = 1/4*": [19, 19, 22, 32, 37, 45, 46, 58, 62, 95, 109, 113, 123, 131, 143, 144, 144, 146, 222, 238, 284, 301, 363, 369], "ζ = 3/8*": [20, 22, 29, 32, 42, 43, 47, 57, 68, 95, 105, 108, 129, 133, 142, 142, 143, 145, 226, 234, 288, 297, 368, 371], "ζ = 1/2": [21, 21, 30, 30, 44, 44, 51, 51, 84, 84, 105, 105, 133, 133, 141, 141, 144, 144, 230, 230, 292, 292, 371, 371]}}, "density_of_states": {"bin_width_cm-1": 20, "percent_of_modes": [1, 16, 9, 7, 6, 11, 11, 14, 0, 0, 0, 4, 4, 4, 3, 0, 0, 5, 4]}, "mean_frequency_cm-1": 140, "mean_frequency_by_element_cm-1": {"Ag": 81, "Al": 266, "Te": 106}, "debye_temperature_of_the_mean_frequency_K": 268, "widest_gap_cm-1": 66, "branch_groups": [{"branches": 18, "range_cm-1": [0, 153], "kinetic_energy_percent": {"Te": 62, "Ag": 33}}, {"branches": 4, "range_cm-1": [219, 308], "kinetic_energy_percent": {"Al": 87, "Te": 13}}, {"branches": 2, "range_cm-1": [351, 373], "kinetic_energy_percent": {"Al": 88, "Te": 12}}], "zero_point_energy_meV_per_atom": 26.0, "vibrational_free_energy_meV_per_atom": {"50 K": 24, "100 K": 16, "200 K": -12, "298 K": -51, "600 K": -214, "1000 K": -490}, "vibrational_entropy_J_per_K_mol_atoms": {"50 K": 9.4, "100 K": 19.5, "200 K": 33.6, "298 K": 42.8, "600 K": 59.7, "1000 K": 72.3}, "isochoric_heat_capacity_J_per_K_mol_atoms": {"50 K": 11.4, "100 K": 17.8, "200 K": 22.3, "298 K": 23.6, "600 K": 24.6, "1000 K": 24.8}, "isochoric_specific_heat_at_298_K_J_per_g_K": 0.242, "mean_on_site_force_constant_N_per_m": {"Ag": 56, "Al": 125, "Te": 116}, "rms_displacement_along_one_axis_at_298_K_Å": {"Ag": 0.197, "Al": 0.127, "Te": 0.14}, "rms_displacement_along_one_axis_at_0_K_Å": {"Ag": 0.056, "Al": 0.057, "Te": 0.044}, "rms_displacement_by_axis_at_298_K_Å": {"Ag": {"a": 0.202, "b": 0.193, "c": 0.196}, "Al": {"a": 0.129, "b": 0.125, "c": 0.128}, "Te": {"a": 0.149, "b": 0.13, "c": 0.14}}}, "structure": {"cell": {"a": 4.399, "b": 8.867, "c": 6.255}, "sites": [["Ag", "2a", 0, 0.1382, 0], ["Al", "2a", 0, 0.6304, 0.0398], ["Te", "2a", 0, 0.3835, 0.2838], ["Te", "2a", 0, 0.8753, 0.2414]], "relaxed_in": "r²SCAN+rVV10", "starting_structure": "a calculated one from the Alexandria database"}, "ground_state": {"method": "r²SCAN+rVV10", "program": "dft", "energy_above_hull_meV_per_atom": 82, "magnetic_order": "none"}, "notes_on_the_results": {"notes": ["For the interpolation, each force constant, apart from the dipoles' part, which is summed by Ewald's method, is shared among its pair's periodic images, with weights that fall as the seventh power of their distance, and the shares are then adjusted to meet Born and Huang's conditions of rotational invariance and zero stress. That leaves the modes at the superlattice's own wavevectors as they were calculated.", "The zone's boundary is listed only where a wave doubles the cell. The softest mode there has 51% of its kinetic energy on Te and 47% on Ag, and moves the atoms mostly along a. Ag moves furthest.", "The dispersion's lines are in the reciprocal axes of the conventional cell, and run from Γ up to the wave that doubles the primitive cell. A point with * is interpolated, which is least sure for the lowest branches, and can make a real mode imaginary, or an imaginary one real. At ζ = 0 the longitudinal modes have their shift for that direction. On a superlattice under 10 Å across, a low mode with * can be off by half or more, as one was in our test of HfVGe.", "The remaining notes are on the crystal's structure and ground state.", "The crystal lies 82 meV per atom above another structure of this formula, a measured one (COD 1509169) in space group I-42d."]}, "run_times": {"this_property": ["r²SCAN+rVV10 single point (8 atoms, 256 k-points): 59 s on 4 vCPUs (AMD EPYC).", "r²SCAN+rVV10 single point, 64 runs: from 16 s (8 atoms, 256 k-points) to 50 s (16 atoms, 128 k-points) on 16 vCPUs, summing to 35 min.", "r²SCAN DFPT permittivity and Born charges with their ground state (8 atoms, 144 k-points, further k-points of its own for the field's response): 51 s on 16 vCPUs (AMD EPYC).", "phonopy, phonon spectrum and thermal properties from given force constants (8 atoms): 1 s on 4 vCPUs (Intel Xeon).", "phonopy, phonon spectrum and thermal properties from given force constants (8 atoms): 6 s on 1 vCPU (Intel Xeon).", "phonopy, phonon density of states from given force constants (8 atoms): 1 s on 1 vCPU (Intel Xeon).", "phonopy, phonon dispersion from given force constants (8 atoms): 1 s on 1 vCPU (Intel Xeon).", "Together these used 9.6 vCPU-hours."]}}